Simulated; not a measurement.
{"formula": "Ba2YFeO5", "space_group": "Cmc2_1", "property": "band gap and magnetic moments under pressure", "method": {"name": "r²SCAN+U (U = 2.5 eV on Fe), from cells of slightly less and more volume with the shape and atoms relaxed, at 0 K", "program": "dft", "known_error": "In our tests of r²SCAN on nine mostly stiff crystals without moments, the gap's dE/d ln V was on average 1.0 eV from the measured one and its dE/dP 7 meV per GPa, though a soft crystal's error per GPa can be many times that, and those tests say nothing of a magnet's slopes."}, "notes": ["The remaining notes are on the crystal's structure and ground state.", "In our tests on oxides, the gap in r²SCAN with a U missed measured ones by 0.5 eV on average, and was about as often too wide as too narrow.", "r²SCAN+U can choose the wrong magnetic order, or give one to a crystal that really has none."], "caution": "Some of these results are doubtful; see the notes after them.", "values": {"gap_slope_with_pressure_meV_per_GPa": -7.3, "gap_slope_with_log_volume_eV": 0.53, "least_direct_gap_slope_with_log_volume_eV": null, "log_moment_slope_with_log_volume": 0.05, "hydrostatic_bulk_modulus_GPa": 71.8}, "structure": {"cell": {"a": 3.527, "b": 14.986, "c": 11.297}, "sites": [["Ba", "4a", 0, 0.1068, 0], ["Ba", "4a", 0, 0.1372, 0.3504], ["Y", "4a", 0, 0.2043, 0.6448], ["Fe", "4a", 0, 0.4525, 0.2395], ["O", "4a", 0, 0.0407, 0.6681], ["O", "4a", 0, 0.2895, 0.0196], ["O", "4a", 0, 0.327, 0.277], ["O", "4a", 0, 0.3463, 0.6701], ["O", "4a", 0, 0.4956, 0.8864]], "relaxed_in": "r²SCAN+U (U = 2.5 eV on Fe)", "starting_structure": "a calculated one from the Alexandria database"}, "ground_state": {"method": "r²SCAN+U", "program": "dft", "energy_above_hull_meV_per_atom": 74, "band_gap_eV": 3.14, "magnetic_order": "antiferromagnetic"}, "notes_on_the_results": {"notes": ["With 2% less and more volume (steps of 0.02 in ln V), and the shape and atoms relaxed, in the same magnetic order, the pressure changes by +1.51 and −1.36 GPa, which is a bulk modulus of 71.8 GPa. Each 1% of volume changes a by 0.18%, b by 0.21% and c by 0.61%.", "The r²SCAN+U gap changes by −14 meV when squeezed and by +7 meV when stretched, so dE/d ln V is 0.53 eV and dE/dP is −7.3 meV per GPa. The two sides differ, so that slope is rough.", "The least direct gap changes by −20 meV when squeezed and by +1 meV when stretched. Those make no single slope. The squeezed side alone gives a dE/d ln V of 1.01 eV and the stretched side 0.03, and neither counts as a result.", "The integral of the spin density's size, which is 0.53 μB per atom, changes by −0.10% when squeezed and by +0.11% when stretched, so d ln m/d ln V is 0.05.", "A slope of under 1 eV in the volume is within the method's error, so even its sign is unsure.", "The remaining notes are on the crystal's structure and ground state.", "The crystal lies 74 meV per atom above another structure of this formula, one from the Materials Project in space group P2_1/c."]}, "run_times": {"this_property": ["r²SCAN+U relaxation in a fixed cell, 9 runs (36 atoms, 72 k-points, spin-polarised): from 2.5 min to 7.0 min (both of those: 4 steps) on 16 vCPUs (Intel Xeon), summing to 42 min.", "r²SCAN+U single point with band energies, 3 runs (36 atoms, 72 k-points, spin-polarised): from 76 s (bands at 18 k-points) to 1.8 min (bands at 19 k-points) on 16 vCPUs (Intel Xeon), summing to 4.4 min.", "Together these used 12 vCPU-hours."]}}